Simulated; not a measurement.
{"formula": "Rb4AuSb", "space_group": "C2/c", "property": "Bader charges", "method": {"name": "r²SCAN, with Bader's analysis of the density", "program": "our DFT code", "known_error": "In our tests on over 100 crystals, our DFT code's and VASP's mean charges of an element differed by 0.01 e in the median, and by about 0.3 e at most, in perchlorates, where our DFT code's match a calculation with all the electrons."}, "notes": ["A Bader charge is not an oxidation state: in a salt it's usually smaller, and in an alloy it also counts how the atoms share the space.", "Our own script averages the atoms' charges, and gives any maximum of the density on a bond between two like atoms of a non-metal or metalloid to those atoms.", "The values leave out spin–orbit coupling.", "The remaining notes are on the crystal's structure and ground state.", "In an intermetallic compound, boride, carbide or silicide of a transition metal, the gap in r²SCAN can be too wide as well as too narrow."], "caution": "The crystal's structure or ground state is in some doubt; see the notes after the results.", "structure": {"cell": {"a": 10.336, "b": 16.279, "c": 6.735, "beta": 109.66}, "sites": [["Rb", "8f", 0.1239, 0.1741, 0.0732], ["Rb", "8f", 0.1873, 0.4344, 0.3409], ["Au", "4e", 0, -0.0015, 0.25], ["Sb", "4e", 0, 0.6403, 0.25]], "relaxed_in": "r²SCAN", "starting_structure": "a calculated one from the Alexandria database"}, "values": {"mean_charges_e": {"Rb": 0.7, "Au": -0.85, "Sb": -1.96}, "mean_basin_volumes_Å3": {"Rb": 34.7, "Au": 43.6, "Sb": 83.4}}, "ground_state": {"method": "r²SCAN", "program": "our DFT code", "energy_above_hull_meV_per_atom": 30, "magnetic_order": "none"}, "notes_on_the_results": {"notes": ["The remaining notes are on the crystal's structure and ground state.", "The crystal's relaxation moved far from the starting structure."]}, "run_times": {"this_property": ["Our DFT code, r²SCAN single point with Bader charges (12 atoms, 80 k-points): 52 s on 4 vCPUs (Intel Xeon)."]}}